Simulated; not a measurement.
{"formula": "Sc2TiSe4", "space_group": "C2/m", "property": "orbital make-up of the electronic states", "method": {"name": "r²SCAN, with Löwdin's projections of the states", "program": "our DFT code", "known_error": "In our tests on 61 crystals, our DFT code and VASP agreed within 0.05 eV on a centre and 1 point on a share nine times in ten, but another choice of orbitals often changes a share by 10 to 60% of itself, and typically moves a centre by 0.1 eV, or by 0.3 for an early metal's d and 0.7 for a metal's p."}, "notes": ["Our DFT code projects the states on free atoms' orbitals, made orthogonal by Löwdin's method, and our own script averages over energy, so counts and shares are approximate.", "A shell's centre is the mean energy of the middle 80% of its filled states, over all its element's atoms, and its marks are the means around their 10% and 90% points. Its count includes its share of the bonds, so a formally empty shell has one too.", "Energies are from the valence-band top, and states are counted down to −17 eV. A shell may have gaps between its marks, so its centre is a mean and needn't be a level. Weight in a distant band can pull a mark far out, and the centre too.", "The shares of the highest filled and the lowest empty state are means over any states that are degenerate with them. Those within 0.3 eV can differ, since a flatter band nearby can outweigh that state.", "The rest of the states lies in shells that aren't named, such as most elements' outer s, or in no orbital, as between the atoms. Most metals' empty p shells aren't projected on, so their neighbours' counts and shares take in part of that weight.", "The d shell of Sc is wide enough to take in part of the neighbours' states, so its weight in the filled states can be too high.", "These states are calculated without spin–orbit coupling, which would split Se 4p.", "The remaining notes are on the crystal's structure and ground state.", "r²SCAN can choose the wrong magnetic order, or give one to a crystal that really has none."], "caution": "The crystal's structure or ground state is in some doubt; see the notes after the results.", "structure": {"cell": {"a": 14.099, "b": 3.819, "c": 6.72, "beta": 118.8}, "sites": [["Sc", "4i", 0.2591, 0, 0.2444], ["Ti", "2a", 0, 0, 0], ["Se", "4i", 0.1195, 0, 0.7948], ["Se", "4i", 0.3711, 0, 0.7128]], "relaxed_in": "r²SCAN", "starting_structure": "a calculated one from the Alexandria database"}, "values": {"filled_shells": {"Sc 3d": {"electrons_per_atom": 1.7, "centre_eV": null, "lower_mark_eV": null, "upper_mark_eV": -1.3}, "Ti 3d": {"electrons_per_atom": 2.8, "centre_eV": -1.93, "lower_mark_eV": -5.7, "upper_mark_eV": -0.2}, "Se 4p": {"electrons_per_atom": 4.7, "centre_eV": -3.66, "lower_mark_eV": -5.3, "upper_mark_eV": -2.3}}, "shares_within_0.3_eV_of_the_valence_band_top_percent": {"Ti 3d": 76, "Sc 3d": 12, "Se 4p": 10, "the rest": 3}, "shares_within_0.3_eV_of_the_conduction_band_bottom_percent": {"Sc 3d": 51, "Ti 3d": 38, "Se 4p": 5, "the rest": 5}, "shares_of_the_highest_filled_state_percent": {"Ti 3d": 71, "Se 4p": 16, "Sc 3d": 11, "the rest": 2}, "shares_of_the_lowest_empty_state_percent": {"Sc 3d": 66, "Ti 3d": 21, "Se 4p": 5, "the rest": 8}}, "ground_state": {"method": "r²SCAN", "program": "our DFT code", "energy_above_hull_meV_per_atom": 20, "magnetic_order": "antiferromagnetic"}, "notes_on_the_results": {"notes": ["Part of Sc 3d lies far down, among the s bands, which pull its lower mark down to −9.3 eV, and can pull its centre too, which comes out at −3.52 eV, so neither is given as a value.", "The remaining notes are on the crystal's structure and ground state.", "Without a U, the gap in r²SCAN of a compound with moments on an open d shell can be several times too narrow."]}, "run_times": {"this_property": ["Our DFT code, r²SCAN single point with density of states (14 atoms, 100 k-points, 720-point k-mesh for the density of states, spin-polarised): 1.9 min on 16 vCPUs (AMD EPYC)."]}}